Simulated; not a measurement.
{"formula": "NH4GaF4", "space_group": "I4/mcm", "property": "Seebeck coefficient against doping and temperature", "of": {"carriers": "holes"}, "method": {"name": "Boltzmann equation at a constant relaxation time, on r²SCAN's bands with spin–orbit coupling and without rVV10", "program": "The DFT code and BoltzTraP2 26.3.1", "known_error": "In our only tests with gaps over 1 eV in r²SCAN, on three oxides and TiCoSb, whose gaps reach 2.2 eV, it fell short of all 14 measured coefficients, typically by a third."}, "notes": ["BoltzTraP2 interpolated the bands from 65 k-points that symmetry leaves distinct, and misses further points near the edges by about 1 meV.", "Each mass is that of one parabolic band with as many holes and the same conductivity or Seebeck coefficient.", "The values without an axis are for grains of all orientations side by side.", "While one sign of carrier conducts, the coefficient depends on how the relaxation time changes with energy, and not on its length. The second set of values has scattering in proportion to the density of states, which in doped crystals missed measurements by more, nearly always falling short, and sometimes had the wrong sign.", "Doping only moves the Fermi level in the static crystal's bands, which is crude at 10²¹ per cm³. Phonon drag and polarons are left out, and whether the crystal can be so doped or so heated isn't calculated.", "The remaining notes are on the crystal's structure and ground state.", "A real form can lie above another if it is made at high pressure or temperature. DFT can also misrank two forms, as r²SCAN puts rutile above anatase, and hcp Co above bcc.", "The gap in r²SCAN+rVV10 is typically 20 to 30% too narrow, by our tests."], "caution": "Some of these results are doubtful; see the notes after them.", "values": {"net_doping_per_cm3": [1e+18, 1e+19, 1e+20, 1e+21], "seebeck_coefficient_microvolt_per_K": {"300 K": [802, 604, 408, 224], "600 K": [877, 679, 481, 283], "900 K": [909, 710, 512, 314]}, "seebeck_coefficient_with_scattering_by_density_of_states_microvolt_per_K": {"300 K": [660, 462, 269, 116], "600 K": [811, 612, 415, 228], "900 K": [871, 673, 475, 280]}, "seebeck_coefficient_by_axis_microvolt_per_K": {"a": {"300 K": [810, 612, 415, 228], "600 K": [873, 675, 477, 278], "900 K": [901, 702, 504, 305]}, "c": {"300 K": [785, 587, 392, 215], "600 K": [886, 687, 489, 294], "900 K": [925, 726, 528, 331]}}, "conductivity_over_relaxation_time_1e18_per_ohm_m_s": {"300 K": [0.004, 0.04, 0.4, 3.6], "600 K": [0.0027, 0.027, 0.27, 2.6], "900 K": [0.0021, 0.021, 0.21, 2.1]}, "conductivity_over_relaxation_time_by_axis_1e18_per_ohm_m_s": {"a": {"300 K": [0.0041, 0.041, 0.4, 3.8], "600 K": [0.0028, 0.028, 0.28, 2.7], "900 K": [0.0021, 0.021, 0.21, 2.0]}, "c": {"300 K": [0.0039, 0.039, 0.39, 3.4], "600 K": [0.0026, 0.026, 0.26, 2.5], "900 K": [0.0021, 0.021, 0.21, 2.1]}}, "fermi_level_below_the_valence_band_top_eV": {"300 K": [-0.17, -0.11, -0.05, 0.02], "600 K": [-0.41, -0.29, -0.17, -0.05], "900 K": [-0.67, -0.49, -0.31, -0.13]}, "conductivity_mass_in_electron_masses": {"300 K": [7.0, 7.0, 7.1, 7.8], "600 K": [10, 10, 10, 11], "900 K": [13, 13, 13, 14]}, "seebeck_mass_in_electron_masses": {"300 K": [11, 11, 11, 12], "600 K": [9.8, 9.8, 9.8, 9.6], "900 K": [8.3, 8.3, 8.3, 8.2]}, "highest_power_factor_over_relaxation_time_1e10_W_per_m_K2_s": {"300 K": 18, "600 K": 21, "900 K": 20}, "doping_at_that_power_factor_per_cm3": {"300 K": 1e+21, "600 K": 1e+21, "900 K": 1e+21}, "seebeck_coefficient_at_that_power_factor_microvolt_per_K": {"300 K": 224, "600 K": 283, "900 K": 314}, "gap_of_these_bands_eV": 6.44}, "structure": {"cell": {"a": 5.218, "c": 12.646}, "sites": [["N", "4b", 0, 0.5, 0.25], ["H", "16l", 0.1123, 0.6123, 0.2026], ["Ga", "4c", 0, 0, 0], ["F", "8f", 0, 0, 0.1452], ["F", "8h", 0.1825, 0.6825, 0]], "relaxed_in": "r²SCAN+rVV10", "starting_structure": "a calculated one from the Materials Project"}, "ground_state": {"method": "r²SCAN+rVV10", "program": "dft", "energy_above_hull_meV_per_atom": 26, "magnetic_order": "none"}, "notes_on_the_results": {"notes": ["The holes are so heavy that they may hop rather than move in bands, which the calculation assumes.", "The bands have a gap of 6.44 eV, against a gap of 6.45 eV without spin–orbit coupling.", "Within 0.3 eV of their top, the valence bands have maxima at Γ (one valley, shared by 2 bands), at the zone-boundary point k = (0.5, 0.5, 0) (2 valleys, 0.04 eV lower), at Γ (one valley, 0.05 eV lower), at a point near k = (0.42, 0.42, 0.48) (2 valleys, 0.17 eV lower) and further off at other points. Here k is in the reciprocal axes of the conventional cell. Valleys with a barrier of under 15 meV between them count as one.", "The highest power factor is sought among the dopings of 10¹⁷ to 10²¹ per cm³ that give the coefficient the carriers' own sign, and leave the Fermi level within 0.5 eV of the gap. At 300, 600 and 900 K it is still rising at one of those limits.", "The remaining notes are on the crystal's structure and ground state.", "The crystal lies 26 meV per atom above another structure of this formula, one built by analogy with a form of NH₄AlF₄, in space group P4_2/mbc."]}, "run_times": {"this_property": ["r²SCAN single point, 2 runs (20 atoms): 7 s (75 k-points) and 10 s (200 k-points) on 4 vCPUs (AMD EPYC).", "r²SCAN single point with band energies, 2 runs (20 atoms, 75 k-points): 7 s (bands at 10 k-points) and 10 s (bands at 38 k-points) on 4 vCPUs (AMD EPYC).", "r²SCAN+SOC single point with band energies, 3 runs (20 atoms, 75 k-points): from 7 s (bands at 27 k-points) to 16 s (bands at 43 k-points) on 16 vCPUs (AMD EPYC), summing to 31 s.", "BoltzTraP2, band interpolation and Boltzmann transport (20 atoms, 15 bands, 65 irreducible k-points): 6 s on 4 vCPUs (AMD EPYC).", "BoltzTraP2, band interpolation and search for valleys (20 atoms, 15 bands, 65 irreducible k-points): 3 s on 4 vCPUs (AMD EPYC).", "Together these used 11 vCPU-minutes."]}}